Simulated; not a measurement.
{"formula": "Ag2SiTe2Se", "space_group": "Cmc2_1", "property": "refractive index and optical absorption", "method": {"name": "r²SCAN+rVV10 by independent particles, moved to HSE06's gap, without excitons, local fields, phonons or spin–orbit coupling", "program": "dft", "known_error": "In our tests on 54 crystals with direct gaps over 1.2 eV, it missed the refractive index measured below the gap by 3% on average, while Abbe numbers were about a quarter too high, and absorption near the edge was often only half the measured."}, "notes": ["The onsets share the error of HSE06's gap. In our tests on 80 compounds of Cu or Ag, HSE06 missed the measured gap by 0.35 eV on average, and was usually too narrow.", "The remaining notes are on the crystal's structure and ground state.", "r²SCAN+rVV10 puts Cu's and Ag's filled d levels too high, so such a compound's gap is typically 0.6 to 1.1 eV too narrow, and can close."], "caution": "Some of these results are doubtful; see the notes after them.", "structure": {"cell": {"a": 13.035, "b": 7.463, "c": 6.873}, "sites": [["Ag", "8b", 0.1475, 0.1585, 0], ["Si", "4a", 0, 0.355, 0.4885], ["Te", "8b", 0.1591, 0.1973, 0.3965], ["Se", "4a", 0, 0.3593, 0.8442]], "relaxed_in": "r²SCAN+rVV10", "starting_structure": "a calculated one from the Alexandria database"}, "values": {"refractive_index_at_long_wavelengths": 3.03, "electronic_permittivity": 9.15, "refractive_index_at_589_nm": 3.31, "refractive_index_at_589_nm_by_polarisation": {"along a": 3.65, "along b": 3.18, "along c": 3.17}, "birefringence_at_long_wavelengths": 0.197, "birefringence_at_589_nm": 0.484, "abbe_number": null, "onset_of_direct_absorption_at_1_per_μm_eV": 1.49, "onset_above_band_gap_eV": 0.37, "onset_of_direct_absorption_at_10_per_μm_eV": 1.83, "direct_absorption_at_589_nm_per_μm": 21, "efficiency_of_an_ideal_solar_cell_0.5_μm_thick_by_direct_absorption_percent": 21.9}, "ground_state": {"method": "r²SCAN+rVV10", "program": "dft", "energy_above_hull_meV_per_atom": 69, "magnetic_order": "none"}, "notes_on_the_results": {"notes": ["Every transition is moved up by 0.45 eV, which makes the least direct gap 1.46 eV, as in HSE06. The band gap in HSE06 is 1.11 eV, and without phonons nothing is absorbed between the two.", "The transition across r²SCAN+rVV10's least direct gap, at Γ, is allowed: its Kane energy 2|p|²/m is 5.91 eV, as a mean over polarisations (0.00 along a, 5.4 along b and 12 along c). That is summed over the 2 transitions within about 0.03 eV of the lowest. Another strong transition lies only 0.12 eV higher, and isn't counted.", "The polarisations' onsets lie close together: their spread, from where one reaches 1 per μm to where all do, is 0.04 eV.", "Up to 8 eV, the mean ε₂, smoothed, has peaks of 6.2 at 2.1 eV, 7.1 at 3.0 eV, 11 at 3.9 eV and 9.0 at 5.3 eV.", "Light of 589 nm lies above the direct gap, so the index there is the real part of a complex one, which we haven't tested and which can change fast with the wavelength. The mean index doesn't rise from 656 nm to 486, where it is 3.75 and 3.15, so it has no Abbe number.", "Sunlight (AM1.5G) offers 44.0 mA/cm² above the band gap of 1.11 eV, of which a film 500 nm thick on a mirror, with no reflection at its front, absorbs 29.3 by direct transitions. With only the radiative loss of a perfect absorber with that gap, a film's efficiency would be 21.9%. With so indirect a gap a real film also absorbs with a phonon's help, as silicon does, and could be far more efficient.", "Spin–orbit coupling, which is left out, narrows the least direct gap by 0.19 eV, and may move the onsets by as much."]}, "run_times": {"this_property": ["HSE06 single point with band energies (12 atoms, 48 k-points, bands at 7 k-points): 78 s on 16 vCPUs (AMD EPYC).", "HSE06 single point (12 atoms, 48 k-points): 2.3 min on 16 vCPUs (AMD EPYC).", "r²SCAN+rVV10 single point with independent-particle optics, 2 runs (12 atoms, 96 k-points): 48 s (1 k-point for the optics, 19 empty bands) and 14 min (60 empty bands) on 4 vCPUs (AMD EPYC).", "Together these used 1.9 vCPU-hours."]}}